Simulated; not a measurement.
{"formula": "InGaO3", "space_group": "R-3", "property": "point defect", "of": {"defect": "In vacancy"}, "method": {"name": "HSE06 supercell at one k-point, with the atoms held where r²SCAN left them after a search in PBEsol, and corrected for its size", "program": "VASP 6.6.1, with our DFT code for the band gap and the permittivities, and pydefect 0.10.1 for the correction", "known_error": "This sort of defect wasn't checked systematically, but donors' levels deeper than 0.1 eV were 0.3 eV from measured ones on average, and anion vacancies' 0.5 eV; it binds localised holes less deeply than our study in r²SCAN, by up to 2 eV in the widest gaps."}, "notes": ["Charges from +3 to −3 were calculated, in a supercell of 80 atoms whose images lie 10.5 Å apart. There, at one mean-value k-point, away from Γ, VASP relaxed 57 defect structures with PBEsol, and then, with r²SCAN, the best at each charge that the defect held. A relaxation stops, often at its first step in the second functional, once it is predicted to gain under 4 meV more in the first or 8 meV in the second, and that gain is counted. One that runs out of steps may have up to 50 meV left. The size correction (after Kumagai and Oba) uses a static permittivity of 12.1 to 16.2 by axis.", "VASP then ran HSE06 on six of the defect's structures and on the perfect cell, with the atoms held. Those are the states that were stable in r²SCAN or might become so, and the hybrid hasn't tested any other charge. The valence-band top is the perfect cell's highest level, moved by r²SCAN's step from its k-point to the true top, and the gap of 3.4 eV is HSE06's by our DFT code.", "At a charge of −1 or above, the vacancy's holes can bond the anions around it in many ways. So further starting structures brought those anions together, or moved one towards the empty site. The most promising new structures, if any, were also relaxed in r²SCAN, and count where it finds them clearly lower. A still lower one isn't ruled out.", "Each charge's spin was chosen at a k-point that splits degenerate levels, and in PBEsol unless another came close there, so a higher one may be the true one. Only the nearest neighbours are listed, so longer bonds may be left out.", "The remaining notes are on the crystal's structure and ground state.", "The gap of an oxide of Zn, Cd, In or tetravalent Sn in r²SCAN is often half the real one."], "caution": "Some of these results are doubtful; see the notes after them.", "values": {"host_band_gap_eV": 3.42, "stable_charges": null, "transition_levels": [{"charges": "+2/+1", "above_valence_band_eV": null, "below_conduction_band_eV": null}, {"charges": "+1/-1", "above_valence_band_eV": null, "below_conduction_band_eV": null}, {"charges": "-1/-3", "above_valence_band_eV": 1.98, "below_conduction_band_eV": 1.43}]}, "structure": {"cell": {"a": 5.226, "c": 14.113}, "sites": [["In", "6c", 0, 0, 0.1382], ["Ga", "6c", 0, 0, 0.3504], ["O", "18f", 0.0223, 0.3797, 0.9216]], "relaxed_in": "r²SCAN", "starting_structure": "a calculated one from the Alexandria database"}, "ground_state": {"method": "r²SCAN", "program": "our DFT code", "energy_above_hull_meV_per_atom": 44, "magnetic_order": "none"}, "notes_on_the_results": {"notes": ["As the Fermi level rises through the gap, the defect's charge seems to go from +2 to +1, then −1, then −3. (+2/+1) isn't settled, and came out 1.36 eV above the valence-band top and 2.06 eV below the conduction-band bottom. (+1/−1) isn't settled: at a charge of 0, its hole might trap itself in so polar a crystal, and no distortion that would trap it was calculated. Whatever that state's energy, the charges +1 and −1 cross 1.71 eV above the valence-band top and 1.70 eV below the conduction-band bottom, so the acceptor level is at least that deep. The charge of +1 may not be stable at all, since the state at a charge of 0 may lie lower. (−1/−3) lies 1.98 eV above the valence-band top and 1.43 eV below the conduction-band bottom. It takes more than one electron at once, but there the charge −2 lies 0.09 eV higher, so near that a negative U isn't shown.", "Counting from the valence-band top, the study from r²SCAN's energies, in the same gap, has (+2/+1) at 1.26 eV; (+1/−2) unsettled at 1.70 eV; (−2/−3) at 2.27 eV. That study's energy at a charge of −2 isn't plain r²SCAN's, whose self-interaction tends to spread a carrier. The trapped hole's energy is taken from its orbital, as calculated in the same structure without that carrier.", "At a charge of −3, its 6 nearest O (at first 2.11 to 2.27 Å away) move about 0.1 Å outwards. At a charge of −1, its 6 nearest O (at first 2.11 to 2.27 Å away) move by up to 0.2 Å outwards and 0.3 Å inwards, and two O have formed a bond of 1.50 Å. At a charge of +1, with two unpaired electrons and 94% of the atoms' spin on three O, one O atom nearby moves 2.1 Å, into the empty site, and then has 1 O at 1.30 Å. At a charge of +2, with one unpaired electron and 78% of the atoms' spin on two O, one O atom nearby moves 2.1 Å, into the empty site, and then has 2 O at 1.35 to 1.44 Å.", "At a charge of +1, HSE06 leaves a force of 2.1 eV/Å, net of any in the perfect cell, on an atom, so that state might gain up to some tenths of an eV by relaxing. With self-interaction taken out, the study in r²SCAN traps a hole 2.27 eV from the valence-band top, at a charge of −2. Methods can differ by half an eV or more on such a carrier, even on one structure.", "HSE06 often makes so wide a gap too narrow, by a few tenths of an eV or, in the widest, by over 2 eV, so levels may lie further from one edge or both than is given, and one just inside the true gap may be missed.", "The remaining notes are on the crystal's structure and ground state.", "The crystal lies 44 meV per atom above another structure of this formula, a measured one (COD 4031807) in space group P6_3/mmc."]}, "run_times": {"this_property": ["Our DFT code, r²SCAN single point (10 atoms, 98 k-points): 7 s on 4 vCPUs (AMD EPYC).", "Our DFT code, HSE06 single point with band energies (10 atoms, 98 k-points, bands at 3 k-points): 50 s on 16 vCPUs (AMD EPYC).", "Our DFT code, r²SCAN single point with band energies (10 atoms, 196 k-points, bands at 4 k-points): 9 s on 4 vCPUs (AMD EPYC).", "Our DFT code, r²SCAN DFPT Γ-point phonons, permittivity and Born charges with their ground state (10 atoms, 5×5×5 k-mesh, further k-points of its own for the field's response): 31 s on 16 vCPUs (AMD EPYC).", "pydefect, finite-size charge corrections, 73 runs: 2 to 5 s each on 4 vCPUs, summing to 2.8 min.", "Its runs, timed or not, include those on the perfect crystal, and the semilocal search for the defect's structures."]}}